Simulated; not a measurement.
{"formula": "C14H14MnN10", "space_group": "P-1", "property": "band gap and magnetic moments under pressure", "method": {"name": "r²SCAN+rVV10, from cells of slightly less and more volume with the shape and atoms relaxed, at 0 K", "program": "dft", "known_error": "In our tests of r²SCAN on nine mostly stiff crystals without moments, the gap's dE/d ln V was on average 1.0 eV from the measured one and its dE/dP 7 meV per GPa, though a soft crystal's error per GPa can be many times that, and those tests say nothing of a magnet's slopes."}, "notes": ["Its molecules, chains or layers are only weakly bound to one another, so the modulus, and any slope per GPa, is rough.", "The remaining notes are on the crystal's structure and ground state.", "r²SCAN makes azides too stable beside N₂. So an azide can seem stable though the real one would release energy by giving off N₂.", "Without a U, the gap in r²SCAN+rVV10 of a compound with moments on an open d shell can be several times too narrow.", "r²SCAN+rVV10 can choose the wrong magnetic order, or give one to a crystal that really has none."], "caution": "Some of these results are doubtful; see the notes after them.", "values": {"gap_slope_with_pressure_meV_per_GPa": 7.0, "gap_slope_with_log_volume_eV": -0.11, "least_direct_gap_slope_with_log_volume_eV": -0.21, "log_moment_slope_with_log_volume": 0.0, "hydrostatic_bulk_modulus_GPa": 16.0}, "structure": {"cell": {"a": 8.403, "b": 8.377, "c": 11.642, "alpha": 105.87, "beta": 103.66, "gamma": 94.04}, "sites": [["Mn", "2i", 0.1983, 0.018, 0.4879], ["C", "2i", 0.0126, 0.2161, 0.1613], ["C", "2i", 0.0385, 0.1253, 0.2471], ["C", "2i", 0.1223, 0.3628, 0.188], ["C", "2i", 0.1242, 0.8404, 0.9528], ["C", "2i", 0.144, 0.734, 0.0377], ["C", "2i", 0.2006, 0.6837, 0.5611], ["C", "2i", 0.2328, 0.5673, 0.6246], ["C", "2i", 0.2532, 0.4081, 0.2937], ["C", "2i", 0.2704, 0.3082, 0.3716], ["C", "2i", 0.3487, 0.6158, 0.739], ["C", "2i", 0.3834, 0.8911, 0.7181], ["C", "2i", 0.4227, 0.2718, 0.0117], ["C", "2i", 0.438, 0.165, 0.0965], ["C", "2i", 0.4301, 0.7802, 0.7867], ["N", "2i", 0.0432, 0.1376, 0.6027], ["N", "2i", 0.0822, 0.2433, 0.7016], ["N", "2i", 0.119, 0.3455, 0.7962], ["N", "2i", 0.1629, 0.1704, 0.3504], ["N", "2i", 0.2169, 0.9802, 0.9707], ["N", "2i", 0.2725, 0.8447, 0.608], ["N", "2i", 0.3103, 0.8522, 0.3607], ["N", "2i", 0.3422, 0.0276, 0.0787], ["N", "2i", 0.4124, 0.1956, 0.6047], ["N", "2i", 0.449, 0.8304, 0.3796], ["H", "2i", 0.0458, 0.9872, 0.769], ["H", "2i", 0.0317, 0.7213, 0.0687], ["H", "2i", 0.106, 0.4407, 0.127], ["H", "2i", 0.115, 0.6501, 0.4698], ["H", "2i", 0.1602, 0.6075, 0.9878], ["H", "2i", 0.1709, 0.4394, 0.5841], ["H", "2i", 0.2475, 0.7889, 0.1188], ["H", "2i", 0.3418, 0.5196, 0.316], ["H", "2i", 0.3299, 0.2108, 0.9252], ["H", "2i", 0.3716, 0.3381, 0.4549], ["H", "2i", 0.3858, 0.392, 0.0545], ["H", "2i", 0.376, 0.5247, 0.7886], ["H", "2i", 0.4383, 1.0216, 0.7547], ["H", "2i", 0.4579, 0.7002, 0.0058]], "relaxed_in": "r²SCAN+rVV10", "starting_structure": "a measured one from the Crystallography Open Database"}, "ground_state": {"method": "r²SCAN+rVV10", "program": "dft", "energy_above_hull_meV_per_atom": 278, "band_gap_eV": 1.18, "magnetic_order": "antiferromagnetic"}, "notes_on_the_results": {"notes": ["With 2% less and more volume (steps of 0.02 in ln V), and the shape and atoms relaxed, in the same magnetic order, the pressure changes by +0.35 and −0.29 GPa, which is a bulk modulus of 16.0 GPa. Each 1% of volume changes a by 0.18%, b by 0.48% and c by 0.40%, and the angles too.", "The r²SCAN+rVV10 gap changes by +1 meV when squeezed and by −3 meV when stretched, so dE/d ln V is −0.11 eV and dE/dP is 7.0 meV per GPa. The two sides differ, so that slope is rough.", "The least direct gap changes by +3 meV when squeezed and by −5 meV when stretched, so its dE/d ln V is −0.21 eV and its dE/dP is 13.2 meV per GPa.", "The integral of the spin density's size, which is 0.13 μB per atom, changes by +0.01% when squeezed and by −0.01% when stretched, so d ln m/d ln V is 0.00.", "A slope of under 1 eV in the volume is within the method's error, so even its sign is unsure.", "The remaining notes are on the crystal's structure and ground state.", "Its volume ends 6% smaller than in the measured structure from which it began. The calculation leaves out thermal and zero-point expansion."]}, "run_times": {"this_property": ["r²SCAN+rVV10 relaxation in a fixed cell, 11 runs (156 atoms, 36 k-points, spin-polarised): from 2.5 min (1 step) to 35 min (11 steps) on 16 vCPUs, summing to 2.1 h.", "r²SCAN+rVV10 single point with band energies, 3 runs (156 atoms, 36 k-points, spin-polarised): from 3.3 min (bands at 42 k-points) to 10 min (bands at 73 k-points) on 16 vCPUs (Intel Xeon), summing to 20 min.", "Together these used 39 vCPU-hours."]}}